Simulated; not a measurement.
{"fragment": "NO", "formula": "NO", "face": "Mo₃Si(110)", "about": "Part of a network of reactions for the thermal atomic layer deposition of Mo3Si on itself. The slab was cut from the crystal at rev-vdW-DF2's lattice (a = 4.891 Å), and is 6.7 Å thick, with its lowest 44% of atoms held and Si outermost. In rev-vdW-DF2 it had the lowest surface energy of 15 endings of 5 low-index faces that aren't polar, each in its smallest cell, at chemical potentials midway between those of the film's equilibria with its two neighbouring solids. In rev-vdW-DF2's tests of this slab with Cl, CO and an adatom, a finer k-mesh than the energies' moved an energy of adsorption by up to 0.008 eV (0.5%), a wider cell (where the site was the same) by 0.005 eV (0.3%), and more held layers by 0.05 eV (3.1%), where the percentages are of those energies' mean size.", "method": "Plane-wave PAW DFT. rev-vdW-DF2 made the structures and vibrations, from starts that learned potentials proposed, and r²SCAN+rVV10, optB88-vdW and RPBE are single points on those structures. optB88-vdW is close kin to rev-vdW-DF2, so their agreement shows little, and RPBE has no dispersion, so it binds large fragments too weakly. A star marks what is adsorbed. Each fragment is alone in its cell on a clean face, where a film that grows is crowded and rough. Energies are electronic, with no zero-point energy unless they say so. The slab is Mo48Si24, with its lowest 32 atoms held, in a cell of 1.35 nm² by 22.5 Å, with a dipole correction. Its k-mesh is 2×2 shifted for structures and 3×3 shifted for energies, which are extrapolated from a Gaussian smearing of 0.2 eV. Each energy had a search for lower electronic states. rev-vdW-DF2's also tested for a magnet, and the other methods have spin only where it found one. Free molecules and solids were relaxed in rev-vdW-DF2 too, in cells and meshes of their own, and each method has one cutoff for them and the slab. Atoms count as bonded within 1.22 times the sum of their covalent radii plus 0.1 Å, and hollows of different stacking aren't told apart. Wavenumbers are with the slab held still, so by the reduced mass the stretch of a bond to one of its atoms is too low, by up to about half where that atom is much the lighter.", "search": "The learned potential PET-MAD relaxed 40 starts, which were made by docking it at random sites. It then tried 16 changes to the lowest. Another learned potential relaxed 48 more starts. DFT relaxed 2 of the proposed structures.", "known_errors": ["Against 9 binding energies of H, O and small molecules on Ru, Rh and Ir, derived from measurements, the mean absolute error was 0.33 eV (29% of the mean size) in rev-vdW-DF2, 0.49 (43%) in r²SCAN+rVV10, 0.33 (29%) in optB88-vdW and 0.29 (25%) in RPBE. In rev-vdW-DF2, all of them were too strong. RPBE's error is mostly that of NH₃ and two alkanes, which it binds too weakly or not at all. In rev-vdW-DF2, 7 differences between them of over 0.2 eV (0.61 on average) were 25% off, and 100% had the right sign. So rev-vdW-DF2 missed our pass mark (0.2 eV and 25%, with differences under 50% off and 85% right in sign). Trends between faces are barely tested. No measured case had a halogen, a precursor or a large ligand, or was on Mo or a compound.", "A random 75 early fragments were searched again, about three times as hard and from another seed. In rev-vdW-DF2 that found a state over 0.1 eV lower (3% of a mean formation energy) in 6 of them, by at most 0.8 eV. The larger ones among them had had about 50 to 65 starts on PET-MAD, where later ones have 112."], "first_starts_that_became_something_else_on_PET-MAD": {"N* + O*": 2}, "adsorption_energy_eV": {"reaction": "NO(g) → NO*", "unpaired_electrons_in_the_gas": 1, "rev-vdW-DF2": -2.35, "r²SCAN+rVV10": -2.17, "optB88-vdW": -2.32, "RPBE": -1.86, "range": "0.49 eV, 23% of their mean size (0.18 eV without RPBE)", "signs": "agree"}, "formation_energy_eV": {"reaction": "NH3(g) + H2O(g) → NO* + 2.5 H2(g)", "rev-vdW-DF2": 1.87, "r²SCAN+rVV10": 2.29, "optB88-vdW": 1.78, "RPBE": 2.24, "range": "0.51 eV, 25% of their mean size (0.51 eV without RPBE)", "signs": "agree"}, "desorption": {"about": "Whole, by detailed balance with an ideal gas, assuming that every collision sticks with no barrier, on 15 sites a nm². It may react sooner. The adsorbate's atoms vibrate harmonically on a rigid slab, with imaginary modes and those under 50 cm⁻¹ raised to that, which understates the entropy of what is loosely bound.", "°C": [200, 300, 400], "rev-vdW-DF2_zero_point_change_on_adsorbing_eV": 0.07, "free_energy_of_adsorption_at_10_Pa_eV": {"rev-vdW-DF2": [-1.15, -0.92, -0.68], "r²SCAN+rVV10": [-0.98, -0.74, -0.51], "optB88-vdW": [-1.12, -0.89, -0.65], "RPBE": [-0.66, -0.42, -0.19]}, "log10_rate_constant_per_s": {"rev-vdW-DF2": [-8.1, -3.9, -1.0], "r²SCAN+rVV10": [-6.3, -2.4, 0.3], "optB88-vdW": [-7.8, -3.7, -0.8], "RPBE": [-2.9, 0.4, 2.7], "range": [5.2, 4.3, 3.7], "range_without_RPBE": [1.8, 1.5, 1.3]}}, "in_rev-vdW-DF2": {"bonded": "N to 1 Mo", "bonds_to_the_slab_Å": {"N1–Mo(s)": [1.84]}, "own_bonds_Å": {"N1–O2": 1.18}, "bader_charge_e": -0.48, "bader_charges_e": {"N1": -0.09, "O2": -0.39}, "work_function_eV": {"clean": 4.7, "with_it": 4.92}, "d_band_centre_of_the_bonded_atoms_when_clean_eV": -0.28, "largest_move_of_a_slab_atom_Å": 0.31, "wavenumbers_cm-1": "51 69 393 410 472 1693", "poses_and_their_eV_above_it_on_the_structures_mesh": [["N to 1 Mo", 0.0], ["N to 2 Mo and 1 Si; O to 1 Mo", 0.03]], "structure_Å": "N1 0.00 0.00 1.53; O2 -0.07 -0.10 2.71; Mo(s) 0.13 0.19 -0.29"}, "run_times": ["a search for a fragment's poses with the learned potential PET-MAD (74 atoms): 108 s on 16 vCPUs (AMD EPYC).", "relaxations with a learned potential, and not DFT (74 atoms): 6 s on one shared H100.", "rev-vdW-DF2 relaxation of a slab, 3 runs (72 to 74 atoms): 31 to 158 s each on 16 vCPUs (AMD EPYC, Intel Xeon).", "rev-vdW-DF2 single point on a slab, with a search for lower electronic states, 4 runs (72 to 74 atoms): 19 to 392 s each on 16 vCPUs (AMD EPYC, Intel Xeon).", "r²SCAN+rVV10 single point on a slab, with a search for lower electronic states, 2 runs (72 to 74 atoms): 95 to 101 s each on 16 vCPUs (AMD EPYC).", "optB88-vdW single point on a slab, with a search for lower electronic states, 2 runs (72 to 74 atoms): 30 to 50 s each on 16 vCPUs (AMD EPYC).", "RPBE single point on a slab, with a search for lower electronic states, 2 runs (72 to 74 atoms): 39 to 53 s each on 16 vCPUs (AMD EPYC, Intel Xeon).", "rev-vdW-DF2 force constants of an adsorbate by finite differences in the DFT code (74 atoms): 233 s on 16 vCPUs (Intel Xeon)."]}